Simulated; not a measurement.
{"formula": "CuNiFe4O8", "space_group": "C2/m", "property": "lattice thermal conductivity", "of": {"temperature_K": 300}, "method": {"name": "the phonons' Boltzmann equation with three-phonon, four-phonon and isotope scattering but none by spins, and wave-like tunnelling between branches, on forces from r²SCAN+U", "program": "The DFT code, phono3py 4.13 and FourPhonon 1.3, with our own scripts for the force constants", "known_error": "In our test of r²SCAN near 300 K on 44 crystals that are bonded in three dimensions, it lay typically 13% above single crystals' measured values and 50% above polycrystals', and one in ten was off by a factor of 2. None of those was a metal or a magnet, or held hydrogen."}, "notes": ["The conductivity is a mean over directions, for the perfect lattice as it is at 0 K, whether or not that survives to this temperature.", "The force constants were fitted to the forces in 100 randomly displaced supercells, with Born charges found by perturbation theory with PBEsol+U, on the crystal as relaxed in that, with a U of 7 eV on Cu, 3.5 eV on Fe and 6.2 eV on Ni.", "The forces are those of the ferrimagnetic state that was calculated, at 0 K. Heat that the spins carry is left out, and so is their scattering of phonons. That scattering would lower the lattice's part, above all where the spins are disordered. In our test at 300 K, MnF₂, MnO and MnTe, and NiO and Fe₂O₃ with a U, came out at 0.7 to 1.4 times their measured conductivities, but Cr₂O₃ at 3.4 times.", "The strongest bonds set the cubic forces' share, which says little of a loosely held atom.", "The carriers' medians are weighted by the heat that each mode carries, and that of the free path needn't be the product of the other two. These medians follow whichever modes still carry the heat, so more scattering can raise them.", "Branches are counted from the lowest at each wavevector.", "The phonons' mesh has 490 wavevectors, and a listed mode's share of the heat is that of all its equivalent wavevectors together. The modes nearest Γ also stand for the longer waves that the mesh misses, so their shares, and those of the lowest frequencies, depend on the mesh.", "Tunnelling between branches is in the conductivity, and is left out of the shares of the heat and of the medians.", "The crystal is taken as perfectly ordered, and any mixing of its elements on one kind of site, as in a solid solution, would usually lower the conductivity, and greatly if their masses differ widely.", "An element's sites are numbered in the order in which the structure lists them.", "The heat capacity and the diffusivity too are the vibrations' alone.", "Wavevectors q are in the reciprocal axes of the conventional cell.", "The remaining notes are on the crystal's structure and ground state.", "r²SCAN binds monovalent Cu in oxides too weakly against divalent Cu and the metal, by about 0.1 eV for each Cu atom in our test against measurement. So it makes Cu₂O unstable against CuO and Cu, though the real one is stable.", "r²SCAN+U can choose the wrong magnetic order, or give one to a crystal that really has none."], "caution": "The crystal's structure or ground state is in some doubt; see the notes after the results.", "structure": {"cell": {"a": 10.383, "b": 5.872, "c": 5.84, "beta": 124.52}, "sites": [["Cu", "2a", 0, 0, 0], ["Ni", "2c", 0, 0, 0.5], ["Fe", "4e", 0.25, 0.25, 0], ["Fe", "4i", 0.3843, 0, 0.6388], ["O", "4i", 0.2452, 0, 0.7548], ["O", "4i", 0.2695, 0, 0.2504], ["O", "8j", 0.0119, 0.2356, 0.7718]], "relaxed_in": "r²SCAN+U (U = 2.4 eV on Ni and 2.5 eV on Fe)", "starting_structure": "a calculated one from the Materials Project"}, "values": {"conductivity_W_per_m_K": 21, "conductivity_by_axis_W_per_m_K": {"a": 19, "b": 22, "c": 21}, "principal_conductivities_W_per_m_K": [18, 21, 22], "isotopically_pure_conductivity_W_per_m_K": 21, "conductivity_in_100_nm_grains_W_per_m_K": 9.5, "conductivity_by_axis_within_one_100_nm_grain_W_per_m_K": {"a": 8.1, "b": 11, "c": 9.7}, "frequency_below_which_heat_is_carried_in_100_nm_grains_cm-1": {"50%": 101, "90%": 246}, "percent_of_heat_by_the_lowest_three_branches_in_100_nm_grains": 70, "lattice_thermal_diffusivity_mm2_per_s": 6.7, "isochoric_heat_capacity_MJ_per_m3_K": 3.06, "heat_carriers": {"median_free_path_nm": 120, "median_speed_km_per_s": 3.7, "median_lifetime_ps": 29, "percent_of_heat_capacity_that_carries_half_the_heat": 0.55}, "frequency_below_which_heat_is_carried_cm-1": {"50%": 71, "90%": 177}, "percent_of_heat_by_frequency_cm-1": {"0 to 50": 26, "50 to 75": 28, "75 to 100": 18, "100 to 125": 12, "125 to 150": 4, "150 to 175": 2, "175 to 200": 2, "200 to 225": 2, "225 to 250": 2, "over 250": 4}, "percent_of_heat_by_branch": {"1": 24, "2": 40, "3": 22, "4": 1, "5": 1, "6": 1, "7 to 42": 11}, "modes_that_carry_the_most_heat": [{"branch": 3, "at": "q = (3/35, 0, −1/7)", "equivalent_wavevectors": 2, "frequency_cm-1": 64, "speed_km_per_s": 7.4, "lifetime_ps": 63, "percent_of_heat": 3.7}, {"branch": 1, "at": "q = (1/5, 0, 0)", "equivalent_wavevectors": 2, "frequency_cm-1": 29, "speed_km_per_s": 3.7, "lifetime_ps": 260, "percent_of_heat": 3.5}, {"branch": 2, "at": "q = (3/35, 1/7, −1/7)", "equivalent_wavevectors": 4, "frequency_cm-1": 49, "speed_km_per_s": 4.1, "lifetime_ps": 110, "percent_of_heat": 3.4}, {"branch": 3, "at": "q = (0, 1/7, 0)", "equivalent_wavevectors": 2, "frequency_cm-1": 62, "speed_km_per_s": 7.5, "lifetime_ps": 56, "percent_of_heat": 3.4}, {"branch": 2, "at": "q = (1/5, 0, 0)", "equivalent_wavevectors": 2, "frequency_cm-1": 30, "speed_km_per_s": 3.8, "lifetime_ps": 240, "percent_of_heat": 3.3}, {"branch": 2, "at": "q = (0, 1/7, 0)", "equivalent_wavevectors": 2, "frequency_cm-1": 31, "speed_km_per_s": 3.8, "lifetime_ps": 210, "percent_of_heat": 3.3}, {"branch": 2, "at": "q = (2/7, 1/7, −1/7)", "equivalent_wavevectors": 4, "frequency_cm-1": 52, "speed_km_per_s": 4.0, "lifetime_ps": 100, "percent_of_heat": 2.9}, {"branch": 3, "at": "q = (1/5, 1/7, 0)", "equivalent_wavevectors": 4, "frequency_cm-1": 83, "speed_km_per_s": 7.1, "lifetime_ps": 30, "percent_of_heat": 2.6}], "heat_capacity_weighted_anharmonic_linewidth_percent_of_frequency": 1.4, "cubic_forces_at_classical_thermal_displacements_percent_of_harmonic": 18, "four_phonon_percent_of_heat_carrying_phonons_scattering": 4, "tunnelling_percent_of_conductivity": 2}, "ground_state": {"method": "r²SCAN+U", "program": "dft", "energy_above_hull_meV_per_atom": 20, "magnetic_order": "ferrimagnetic"}, "notes_on_the_results": {"notes": ["The direction of the lowest principal value lies 9° from the normal to b and c.", "The conductivity would be 5% higher without four-phonon scattering, and unchanged in the relaxation-time approximation.", "Our own correction for the longest sound waves, which phono3py's mesh samples poorly, gives 18% of the conductivity.", "The grains' walls are taken to scatter every phonon. The conductivity in grains includes 0.49 W/(m K) of tunnelling, which was calculated again with the walls' scattering added to the modes' widths. The values by axis within one grain include tunnelling.", "By the fitted force constants, the lowest optical mode at Γ is 131 cm⁻¹, with 56% of its kinetic energy on Cu, 20% on Ni and 17% on Fe (14% on Fe1); and the lowest mode of the waves that double the cell, at q = (1, 0, 1/2), is 90 cm⁻¹, moving the atoms mostly along b, with 58% of its kinetic energy on Fe (45% on Fe1 and 13% on Fe2), 26% on O (10% on O3) and 16% on Ni. A mode can be low because its atoms are heavy, so these shares needn't show which atom is held most loosely.", "A separate calculation of its harmonic spectrum, by frozen waves, found no imaginary mode at its own wavevectors.", "The remaining notes are on the crystal's structure and ground state.", "The crystal has moments on Cu, which has no U, and in our tests on such compounds the gap in r²SCAN+U was typically a third of HSE06's."]}, "run_times": {"this_property": ["Drawing of randomly displaced supercells: 2 s on 4 vCPUs (AMD EPYC).", "r²SCAN+U single point, 104 runs (spin-polarised): from 15 s (42 atoms, 12 k-points) to 62 s (70 atoms, 12 k-points) on 16 vCPUs, summing to 56 min.", "PBEsol+U single point, 4 runs (14 atoms, spin-polarised): from 9 s (48 k-points, light settings) to 13 s (4×4×4 k-mesh) on 4 vCPUs (AMD EPYC), summing to 44 s.", "PBEsol+U single point (14 atoms, 294 k-points, spin-polarised): 17 s on 16 vCPUs (AMD EPYC).", "PBEsol+U search for the lowest filling of the orbitals, 2 runs (14 atoms, 16 k-points, spin-polarised, light settings): 8 to 11 s each on 4 vCPUs (AMD EPYC).", "PBEsol+U relaxation (14 atoms, 4×4×4 k-mesh, spin-polarised, 6 steps): 12 s on 16 vCPUs (AMD EPYC).", "PBEsol+U single point with band energies, 2 runs (14 atoms, 294 k-points, spin-polarised): 15 s (bands at 21 k-points) and 30 s (bands at 135 k-points) on 16 vCPUs (AMD EPYC).", "PBEsol+U DFPT permittivity and Born charges with their ground state (14 atoms, 144 k-points, further k-points of its own for the field's response, spin-polarised): 52 s on 16 vCPUs (AMD EPYC).", "phono3py and FourPhonon, phonon Boltzmann transport with three-phonon scattering and randomly sampled four-phonon processes, after a fit of force constants to given forces (14 atoms, 490 three-phonon q-points): 7.2 min on 16 vCPUs (AMD EPYC).", "Together these used 17 vCPU-hours."]}}